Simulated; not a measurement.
{"formula": "HfMnGe", "space_group": "I4/mmm", "property": "magnetic ordering temperature, exchange couplings and magnons", "method": {"name": "r²SCAN linear response, with a classical Monte Carlo", "program": "The DFT code and UppASD 6.0.2"}, "notes": ["These values belong to the calculated collinear order, which may well not be the real one, and another order would have others.", "The spins are turned slightly, with all the electrons free to relax, and the energy is mapped on E = −Σ J e·e over pairs of unit vectors, so a positive J favours parallel spins.", "The model leaves out anisotropy, which can hold a collinear order against a small gain.", "The Curie–Weiss temperature is much rougher than an ordering temperature, and can have the wrong sign where couplings compete.", "A coupling's neighbours are the number of such pairs that an atom of its first site has, on average.", "The values leave out spin–orbit coupling.", "The remaining notes are on the crystal's structure and ground state.", "r²SCAN can give a metal moments that are too large, or that the real one lacks, and can choose the wrong order.", "r²SCAN's large moments on Mn made several metals' volumes over 5% too large in our tests."], "caution": "Some of these results are doubtful; see the notes after them.", "values": {"neel_temperature_K": null, "mean_field_temperature_K": null, "curie_weiss_temperature_K": 2670, "model_keeps_the_order": false, "magnon_bandwidth_meV": null, "mean_spins_with_what_they_induce_μB": {"Mn": 3.4}, "chief_couplings": [{"pair": "Mn–Mn", "distance_Å": 2.69, "neighbours": 4, "spins": "opposed", "J_meV": 95.7}, {"pair": "Mn–Mn", "distance_Å": 3.8, "neighbours": 2, "spins": "parallel", "J_meV": 45.9}, {"pair": "Mn–Mn", "distance_Å": 3.8, "neighbours": 2, "spins": "parallel", "J_meV": 28.6}, {"pair": "Mn–Mn", "distance_Å": 5.37, "neighbours": 4, "spins": "parallel", "J_meV": 37.7}, {"pair": "Mn–Mn", "distance_Å": 6.0, "neighbours": 8, "spins": "opposed", "J_meV": 5.1}, {"pair": "Mn–Mn", "distance_Å": 6.98, "neighbours": 2, "spins": "opposed", "J_meV": -12.1}, {"pair": "Mn–Mn", "distance_Å": 8.49, "neighbours": 4, "spins": "parallel", "J_meV": 6.7}, {"pair": "Mn–Mn", "distance_Å": 8.49, "neighbours": 4, "spins": "parallel", "J_meV": -1.3}]}, "structure": {"cell": {"a": 3.798, "c": 13.96}, "sites": [["Hf", "4e", 0, 0, 0.173], ["Mn", "4c", 0, 0.5, 0], ["Ge", "4e", 0, 0, 0.371]], "relaxed_in": "r²SCAN", "starting_structure": "a calculated one from the Alexandria database"}, "ground_state": {"method": "r²SCAN", "program": "dft", "energy_above_hull_meV_per_atom": 57, "magnetic_order": "antiferromagnetic"}, "notes_on_the_results": {"notes": ["With all its spins parallel, the crystal lies 49 meV per spin above this order in r²SCAN, which is far more than in the model. So its spins don't follow the model, and none of these values can be relied on.", "In this calculation it is a metal.", "All of one atom's couplings add up to: Mn −107 meV. In such a sum each counts as positive where it favours this order. The model fades them out between 12 and 24 Å, and each sum is of the faded ones, though the chief couplings are given whole. Couplings that aren't listed change these sums markedly. In the model, parallel spins lie 398 meV per spin below this order, with the structure held.", "Cooled in UppASD, the model ends in another collinear order, 510 meV per spin below this order. In that state the Mn–Mn pairs at 2.69 Å that are opposed in this order have a mean cosine of +1.00, and the Mn–Mn pairs at 6.00 Å that are opposed in this order have a mean cosine of +1.00.", "In a classical Monte Carlo (UppASD) the cooled state orders at 3040 K, against 3550 K in mean field. Since that state isn't the collinear order that was calculated, neither of its temperatures is given as a value. Couplings from small turns may not hold so far from the calculated order, so they suggest only that turning some spins would lower it.", "The response is on a k-mesh of 1,125 points, with a smearing of 0.1 eV.", "A metal's distant couplings converge slowly. In our test on 142 metals of up to 16 atoms, by the force theorem, a k-mesh 1.5 times as fine, with the couplings faded out by 36 Å, changed the mean-field temperature by a median 1%. It changed those stiffnesses and magnon speeds that we would give as values by a median 3%, and one in ten by over 14%, and it reversed the order's stability against small turns in 9 of the metals.", "The remaining notes are on the crystal's structure and ground state.", "The crystal lies 57 meV per atom above another structure of this formula, one from the Materials Project in space group P-62m."]}, "run_times": {"this_property": ["r²SCAN single point (6 atoms, 147 k-points, spin-polarised, light settings): 11 s on 4 vCPUs (Intel Xeon).", "r²SCAN single point with exchange couplings (6 atoms, 1,125 k-points, spin-polarised): 12 min on 8 vCPUs (Intel Xeon).", "UppASD, classical Heisenberg Monte Carlo temperature scan with the model's ground state (2 spins and 1,166 couplings per cell, supercells of some thousands of spins): 7.0 min on 4 vCPUs (AMD EPYC).", "Together these used 2.1 vCPU-hours."]}}